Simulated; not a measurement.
{"formula": "PtSe2", "space_group": "P-3m1", "property": "the band gap in the modified Becke–Johnson potential, a semilocal stand-in for a hybrid", "method": {"name": "the mBJ potential, starting from the crystal as relaxed in r²SCAN+rVV10", "program": "VASP 6.6.1", "run_in": "mBJ", "in_general": "Tran and Blaha's potential (2009) is made for gaps. It is self-consistent on the ground state's structure and magnetic order, without spin–orbit coupling. In our tests against measured gaps, it erred by 0.2 eV without bias for 29 common s–p semiconductors, where r²SCAN was 0.55 too low. mBJ averaged 0.7 too low for wide-gap insulators, 0.4 for empty d shells and 1.3 for copper(I). Open d shells can be far off. VASP gives the potential and its levels, and our own scripts find the band edges.", "caveats": ["The authors of mBJ fitted its two parameters to the measured band gaps of 23 solids, and this crystal may have been among them."]}, "values": {"band_gap_in_mBJ_in_eV": 0, "excess_of_the_least_direct_gap_over_the_band_gap_in_mBJ_in_eV": null}, "structure": {"cell": {"a": 3.729, "c": 5.271}, "sites": [["Pt", "1a", 0, 0, 0], ["Se", "2d", "1/3", "2/3", 0.2464]], "relaxed_in": "r²SCAN+rVV10", "starting_structure": "a measured one from the Crystallography Open Database"}, "notes_on_the_results": {"notes": ["Band gap in mBJ, by VASP, on the structure that r²SCAN+rVV10 gave: none, as the valence and conduction bands overlap, by at least 0.06 eV. The valence bands' top is at Γ, and the conduction bands' bottom at a point near k = (0, 0.29, 0.3). Here k is in the reciprocal axes of the conventional cell.", "The potential's strength c, which follows from the cell's mean of |∇ρ|/ρ, is 1.27. Becke and Johnson's own potential has c = 1.", "Band gap in r²SCAN+rVV10 itself, by our DFT code in the ground state: none, as the valence and conduction bands overlap, by at least 0.22 eV. The valence bands' top is at Γ, and the conduction bands' bottom at a point near k = (0, 0.29, 0.3)."]}, "run_times": {"this_calculation": ["VASP, mBJ ground state and band-edge search (3 atoms, 450 k-points): 73 s on 16 vCPUs (AMD EPYC)."]}}